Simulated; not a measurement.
{"formula": "K3Na2OsO6", "space_group": "C2/m", "property": "relaxed structure and formation energy", "method": {"name": "r²SCAN", "program": "dft", "known_error": "On oxides and halides in our tests, it missed measured formation enthalpies by 0.07 eV per atom and volumes by 1% on average. Its competing phases and elements may have used any of our builds. Put on one zero, their energies agreed within 0.13 meV per atom in nine of ten, but about one magnetic run in fifty ended in another state."}, "notes": ["A learned potential took the relaxation's first steps, and DFT finished it. No distortion of lower symmetry was looked for, except any that an order of spins or orbitals brings, so the crystal may be unstable against one.", "The values with spin–orbit coupling rest on a further run, with no atom moved and the spins started along c. All the others leave it out.", "The hull is built from a list of measured and predicted phases of these elements, in the same method. Most of those were relaxed by a learned potential and then loosely by DFT, which in a few left the potential's cell as it was.", "In our tests the cohesive energies of 22 transition metals missed by 0.4 eV per atom on average, and a compound carries its elements' errors in proportion.", "A label such as K1 counts that element's sites, in the structure's order.", "The formation energy is relative to bcc K, bcc Na, hcp Os and O₂ molecules.", "Our list of phases has no other structure of this formula, so none was compared.", "Its gap is called direct or indirect in the zone of the magnetic cell, which is twice as large as the crystal's primitive cell and folds its bands.", "The magnetic orders were compared without spin–orbit coupling, which is strong on Os, and can change which is lowest.", "r²SCAN can choose the wrong magnetic order, or give one to a crystal that really has none."], "caution": "Some of these results are doubtful; see the notes after them.", "values": {"formation_energy_eV_per_atom": -1.567, "energy_above_hull_meV_per_atom": 8, "cohesive_energy_eV_per_atom": 4.06, "band_gap_eV": 0.11, "gap_is_direct": false, "least_direct_gap_eV": 0.15, "density_g_per_cm3": 4.36, "volume_Å3_per_atom": 14.26, "magnetic_order": "antiferromagnetic", "kind_of_order_is_decided_in_this_method": true, "net_moment_μB_per_formula_unit": 0.0, "formation_energy_with_spin_orbit_eV_per_atom": -1.57, "band_gap_with_spin_orbit_eV": 0.12, "dimensions_of_bonding": 3, "is_polar": false, "nearest_neighbours_Å": {"Os–O": 1.87, "Na–O": 2.39, "K–O": 2.57}, "neighbours": {"K1": "6 O (4 at 2.57 and 2 at 2.97 Å)", "K2": "6 O (2 at 2.57, 2 at 2.63 and 2 at 2.87 Å)", "Na": "6 O (2 at 2.39, 2 at 2.40 and 2 at 2.45 Å)", "Os": "6 O (2 at 1.87 and 4 at 1.92 Å) [OsO₆ octahedron]", "O1": "1 Os at 1.87 Å, 2 Na at 2.45 Å and 3 K (2 at 2.63 and 1 at 2.97 Å)", "O2": "1 Os at 1.92 Å, 2 Na at 2.39 and 2.40 Å and 3 K (2 at 2.57 and 1 at 2.87 Å)"}, "shortest_distances_of_other_pairs_Å": {"K–K": 3.24, "Na–Os": 3.34, "Na–Na": 3.34, "K–Na": 3.44, "K–Os": 3.52}, "lowest_mixture_of_other_formulas": [{"formula": "K5OsO6", "space_group": "C2/m", "share_of_atoms": 0.6, "formation_energy_eV_per_atom": -1.544, "structure_is_by_analogy": true}, {"formula": "Na5OsO6", "space_group": "C2/m", "share_of_atoms": 0.4, "formation_energy_eV_per_atom": -1.619, "structure_is_from": "the Materials Project"}], "energy_above_that_mixture_meV_per_atom": 8}, "structure": {"cell": {"a": 5.819, "b": 10.064, "c": 6.143, "beta": 107.98}, "sites": [["K", "2a", 0, 0, 0], ["K", "4g", 0, 0.3217, 0], ["Na", "4h", 0, 0.1681, 0.5], ["Os", "2d", 0, 0.5, 0.5], ["O", "4i", 0.2997, 0, 0.6871], ["O", "8j", 0.1975, 0.3638, 0.6857]], "relaxed_in": "r²SCAN", "before_relaxation": {"source": "a calculated one from the Alexandria database", "space_group": "C2/m", "cell": {"a": 5.948, "b": 10.246, "c": 6.231, "beta": 108.54}, "sites": [["K", "2a", 0, 0, 0], ["K", "4g", 0, 0.3251, 0], ["Na", "4h", 0, 0.1662, 0.5], ["Os", "2d", 0, 0.5, 0.5], ["O", "4i", 0.2977, 0, 0.6881], ["O", "8j", 0.1966, 0.3656, 0.6859]]}}, "notes_on_the_results": {"notes": ["Through its 6 O, Na shares edges with 3 Na and 3 Os. Through its 6 O, Os shares edges with 6 Na. That count leaves out K.", "Spin–orbit coupling changes the gap by at most a third, and on average narrows the direct gaps by under a third of the least one, so the bands are taken not to be inverted by it.", "Without a U, the gap in r²SCAN of a compound with moments on an open d shell can be several times too narrow."]}, "run_times": {"relaxation_and_ground_state": ["The learned potential PET-MAD, first guess at the structure, which DFT may not use (12 atoms): 12 s on 4 vCPUs (Intel Xeon).", "r²SCAN single point, 5 runs (12 atoms): from 5 s (5×5×5 k-mesh, light settings) to 18 s (63 k-points, spin-polarised) on 4 vCPUs, summing to 51 s.", "r²SCAN single point, 11 runs (spin-polarised): from 7 s (24 atoms, 54 k-points, light settings) to 57 s (24 atoms, 324 k-points) on 16 vCPUs (Intel Xeon), summing to 3.8 min.", "r²SCAN relaxation, 2 runs (spin-polarised): 18 s (12 atoms, 240 k-points, 9 steps) and 23 s (24 atoms, 54 k-points, 6 steps) on 16 vCPUs.", "r²SCAN single point with band energies, 4 runs (24 atoms, spin-polarised): from 20 s (45 k-points, bands at 13 k-points) to 77 s (324 k-points, bands at 133 k-points) on 16 vCPUs (Intel Xeon), summing to 3.8 min.", "r²SCAN+SOC single point with band energies, 2 runs (24 atoms, 45 k-points): 49 s (bands at 13 k-points) and 81 s (with a search for the band edges over many further k-points) on 16 vCPUs (Intel Xeon).", "Together these used 2.9 vCPU-hours."]}}